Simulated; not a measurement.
{"material": "amorphous Ti₀.₆Sc₀.₄O₁.₈ on InAs", "family": "amorphous insulators on silicon, germanium and other cubic channels", "design": {"channel": "InAs", "host": "Ti", "guest": "Sc", "share": 0.4, "nitrogen": 0}, "what": "one cell of amorphous Ti₀.₆Sc₀.₄O₁.₈", "formula": "Sc16Ti24O72", "method": "Quenched from the melt with the learned potential PET-MAD, which also gave the vibrations, and relaxed with its cell in r²SCAN (our DFT code). The gap with vibrations is from one snapshot, so its difference from the gap at rest is noisy. A gap is at Γ. It passes over one filled level for every 20 anions, and up to as many empty ones that are spread over fewer than ten atoms. The optical permittivity is from r²SCAN in VASP.", "check_against_measurements": {"summary": "This method failed its check, against internal photoemission from one group on 12 channels and photoemission from seven groups on silicon. Between channels, a change in the insulator's conduction edge over the channel's valence edge was 0.68 eV off (root mean square), where 0.5 was allowed and predicting no change gives 0.70. A change of insulator was 0.69 eV off for electrons, against 0.64, and 0.87 for holes, against 0.92. Without silica, both were about twice as far off as predicting no change. Against internal photoemission, the conduction edges of insulators other than silica lay 0.5 eV too low on silicon, on average, and 0.5 eV too high on germanium. Barriers for holes were 0.7 eV too high on average, and Al₂O₃'s and HfO₂'s on silicon 0.9 to 2.3 eV too high. Nine of the alloy channels weren't compared, SiGe among them. The channel's gap, which the barrier for electrons subtracts, is unchecked, as are the density, the permittivity and the bonds.", "properties": {}}, "caveats": ["By our own rule, a cell is partly crystallised if its cations' strongest Bragg peak is over half a perfect crystal's. Glassy ones have 0.15 to 0.4 of it, and some lie between.", "The hybrid's gaps of these glasses can miss those of real films by about 2 eV either way. Silica's is 9.9 eV against a measured 8.9 (Afanas'ev and Stesmans, 2000)."], "quench_ps": 14.7, "partly_crystallised": false, "density_g_cm3": 3.418, "optical_permittivity_zz": 4.434, "gap_ev": {"r2scan": 3.388, "hse06": 4.621, "dielectric_dependent_pbe0": 5.147, "dielectric_dependent_pbe0_with_vibrations": 4.889}, "cations": {"Sc": {"anions_around": 5.938, "median_bond_angstrom": 2.114}, "Ti": {"anions_around": 5.375, "median_bond_angstrom": 1.933}}, "largest_force_left_ev_angstrom": 0.039, "structure_from_learned_potential": {"lattice_angstrom": [[11.357, 0.0, 0.0], [0.0, 11.357, 0.0], [0.0, 0.0, 11.357]], "sites_fractional": [["O", 0.0013, 0.0281, 0.719], ["Sc", 0.4908, 0.571, 0.2622], ["Sc", 0.8955, 0.7025, 0.8504], ["Sc", 0.1661, 0.2426, 0.4466], ["Ti", 0.1067, 0.304, 0.7021], ["O", 0.1259, 0.0913, 0.3557], ["O", 0.3138, 0.978, 0.422], ["O", 0.1766, 0.1763, 0.6165], ["Ti", 0.7482, 0.3805, 0.2469], ["O", 0.3411, 0.8668, 0.2022], ["O", 0.3677, 0.8625, 0.9097], ["Ti", 0.6537, 0.1894, 0.4586], ["Sc", 0.667, 0.1843, 0.7933], ["O", 0.0996, 0.3829, 0.5577], ["O", 0.6153, 0.3037, 0.3362], ["O", 0.1157, 0.3544, 0.3015], ["O", 0.1973, 0.2291, 0.8347], ["O", 0.2084, 0.033, 0.1349], ["O", 0.4293, 0.7795, 0.5448], ["Sc", 0.8845, 0.1342, 0.6268], ["Ti", 0.5687, 0.7197, 0.4778], ["Ti", 0.181, 0.0349, 0.7085], ["Sc", 0.7305, 0.9078, 0.0568], ["Sc", 0.4009, 0.9767, 0.0781], ["O", 0.5241, 0.2994, 0.821], ["O", 0.6507, 0.8799, 0.4927], ["Ti", 0.9454, 0.3986, 0.4779], ["O", 0.2443, 0.7559, 0.3949], ["O", 0.9224, 0.4496, 0.1716], ["Sc", 0.9135, 0.0013, 0.878], ["O", 0.0051, 0.1135, 0.97], ["Ti", 0.2911, 0.0685, 0.2933], ["O", 0.848, 0.9637, 0.5566], ["O", 0.3286, 0.6261, 0.2068], ["O", 0.5873, 0.7242, 0.3088], ["O", 0.9568, 0.5846, 0.7167], ["Ti", 0.735, 0.7018, 0.2394], ["O", 0.2387, 0.6527, 0.8555], ["Ti", 0.1812, 0.371, 0.9492], ["O", 0.9818, 0.3403, 0.9793], ["Ti", 0.3121, 0.6563, 0.4913], ["O", 0.7673, 0.5673, 0.8712], ["Ti", 0.789, 0.9198, 0.3841], ["Ti", 0.6462, 0.6395, 0.9453], ["O", 0.0166, 0.7742, 0.4915], ["O", 0.1679, 0.7722, 0.0514], ["O", 0.2144, 0.6305, 0.6208], ["O", 0.7421, 0.8839, 0.23], ["Ti", 0.0023, 0.5742, 0.1132], ["Ti", 0.2368, 0.4885, 0.2658], ["O", 0.1661, 0.973, 0.8687], ["O", 0.7859, 0.0727, 0.995], ["O", 0.8605, 0.8497, 0.9445], ["O", 0.8493, 0.3266, 0.3569], ["O", 0.1436, 0.4677, 0.0885], ["Ti", 0.8587, 0.2183, 0.0153], ["O", 0.1172, 0.4427, 0.8043], ["O", 0.4335, 0.0892, 0.2106], ["O", 0.1048, 0.6105, 0.2482], ["O", 0.7156, 0.2072, 0.6106], ["O", 0.25, 0.5177, 0.415], ["O", 0.5629, 0.9122, 0.6917], ["O", 0.697, 0.72, 0.0766], ["O", 0.8281, 0.7826, 0.6921], ["O", 0.3466, 0.0398, 0.6982], ["O", 0.5281, 0.1086, 0.4891], ["O", 0.9014, 0.6811, 0.1927], ["Sc", 0.9356, 0.1344, 0.3353], ["Ti", 0.1276, 0.6106, 0.7484], ["Ti", 0.5149, 0.9027, 0.8557], ["O", 0.6843, 0.5337, 0.2399], ["O", 0.3392, 0.1044, 0.9681], ["O", 0.8401, 0.4375, 0.5803], ["O", 0.5631, 0.9307, 0.0137], ["O", 0.8183, 0.7407, 0.3872], ["O", 0.0637, 0.7722, 0.7905], ["Sc", 0.9904, 0.861, 0.6395], ["Ti", 0.2083, 0.8026, 0.9048], ["Ti", 0.4924, 0.3829, 0.9599], ["Ti", 0.7221, 0.9023, 0.6503], ["O", 0.9382, 0.9603, 0.3565], ["O", 0.3877, 0.4217, 0.2422], ["O", 0.7699, 0.0303, 0.7554], ["O", 0.9573, 0.2761, 0.7305], ["O", 0.7516, 0.2929, 0.1193], ["O", 0.6005, 0.761, 0.8551], ["O", 0.3181, 0.2172, 0.3546], ["O", 0.6708, 0.6427, 0.564], ["O", 0.4621, 0.5917, 0.4343], ["O", 0.1741, 0.2544, 0.0693], ["Sc", 0.4408, 0.964, 0.5566], ["Sc", 0.4631, 0.2622, 0.2463], ["Sc", 0.8456, 0.6179, 0.5672], ["Ti", 0.1717, 0.0998, 0.998], ["O", 0.3334, 0.3982, 0.9374], ["O", 0.1599, 0.9212, 0.602], ["O", 0.5409, 0.5329, 0.9986], ["O", 0.511, 0.2898, 0.0779], ["O", 0.7546, 0.091, 0.3783], ["O", 0.9723, 0.2098, 0.4909], ["Sc", 0.3919, 0.1689, 0.8213], ["Sc", 0.1337, 0.9092, 0.419], ["O", 0.0844, 0.824, 0.2711], ["O", 0.9794, 0.5868, 0.9554], ["Sc", 0.9055, 0.4303, 0.8451], ["Ti", 0.2301, 0.759, 0.2099], ["Ti", 0.9903, 0.7029, 0.341], ["Ti", 0.046, 0.3297, 0.1563], ["O", 0.954, 0.2008, 0.1717], ["O", 0.5387, 0.072, 0.8386], ["O", 0.9548, 0.5551, 0.4282], ["O", 0.784, 0.2875, 0.882]]}, "structure_after_r2scan": {"lattice_angstrom": [[11.29, -0.061, 0.074], [-0.061, 11.45, 0.171], [0.074, 0.171, 11.351]], "sites_fractional": [["O", 0.0008, 0.0247, 0.7163], ["Sc", 0.4931, 0.5685, 0.2687], ["Sc", 0.8953, 0.7065, 0.8553], ["Sc", 0.1631, 0.2414, 0.4482], ["Ti", 0.1075, 0.3045, 0.7039], ["O", 0.1249, 0.0902, 0.3589], ["O", 0.3142, 0.9739, 0.4167], ["O", 0.1762, 0.1767, 0.6204], ["Ti", 0.7523, 0.3828, 0.245], ["O", 0.3441, 0.8622, 0.1938], ["O", 0.3664, 0.8644, 0.9071], ["Ti", 0.6561, 0.1861, 0.4529], ["Sc", 0.6667, 0.1877, 0.7892], ["O", 0.0979, 0.3793, 0.5557], ["O", 0.6156, 0.3002, 0.3316], ["O", 0.118, 0.3518, 0.2996], ["O", 0.2018, 0.2393, 0.8359], ["O", 0.2091, 0.0364, 0.1376], ["O", 0.4284, 0.7757, 0.5453], ["Sc", 0.8841, 0.1326, 0.6266], ["Ti", 0.5699, 0.7137, 0.4828], ["Ti", 0.1791, 0.0305, 0.7053], ["Sc", 0.7297, 0.9079, 0.055], ["Sc", 0.4028, 0.9834, 0.0782], ["O", 0.5216, 0.2996, 0.8162], ["O", 0.6559, 0.8714, 0.4953], ["Ti", 0.9415, 0.3974, 0.4835], ["O", 0.2449, 0.7524, 0.394], ["O", 0.9232, 0.449, 0.1732], ["Sc", 0.9176, 0.0055, 0.8796], ["O", 0.007, 0.1186, 0.9696], ["Ti", 0.2894, 0.0737, 0.2941], ["O", 0.8471, 0.9648, 0.5573], ["O", 0.3327, 0.625, 0.2094], ["O", 0.5902, 0.7197, 0.315], ["O", 0.9545, 0.5893, 0.7215], ["Ti", 0.7378, 0.7007, 0.24], ["O", 0.2375, 0.6568, 0.8573], ["Ti", 0.1813, 0.3764, 0.9464], ["O", 0.9782, 0.3436, 0.9794], ["Ti", 0.3121, 0.6535, 0.4924], ["O", 0.7683, 0.5704, 0.8783], ["Ti", 0.788, 0.9161, 0.3837], ["Ti", 0.6457, 0.6426, 0.9477], ["O", 0.0136, 0.7688, 0.4938], ["O", 0.1644, 0.7693, 0.052], ["O", 0.212, 0.6298, 0.6227], ["O", 0.7447, 0.8812, 0.2293], ["Ti", 0.0063, 0.5746, 0.1133], ["Ti", 0.2378, 0.4882, 0.2695], ["O", 0.163, 0.9748, 0.8689], ["O", 0.7872, 0.0733, 0.996], ["O", 0.8628, 0.8527, 0.9451], ["O", 0.8429, 0.3307, 0.3648], ["O", 0.1438, 0.4685, 0.0868], ["Ti", 0.856, 0.2207, 0.0154], ["O", 0.1109, 0.4446, 0.8025], ["O", 0.4329, 0.0922, 0.2095], ["O", 0.1069, 0.6077, 0.2487], ["O", 0.7158, 0.2048, 0.6052], ["O", 0.2498, 0.5151, 0.4179], ["O", 0.56, 0.9152, 0.6887], ["O", 0.6945, 0.7207, 0.0789], ["O", 0.8262, 0.7829, 0.6954], ["O", 0.3455, 0.0384, 0.6929], ["O", 0.5296, 0.1028, 0.4837], ["O", 0.9031, 0.678, 0.1939], ["Sc", 0.9384, 0.1288, 0.3361], ["Ti", 0.1256, 0.6144, 0.7527], ["Ti", 0.5152, 0.9052, 0.8547], ["O", 0.6851, 0.5332, 0.2406], ["O", 0.338, 0.106, 0.9635], ["O", 0.8434, 0.4378, 0.5934], ["O", 0.5622, 0.9339, 0.0117], ["O", 0.8205, 0.739, 0.387], ["O", 0.0635, 0.7744, 0.7906], ["Sc", 0.9877, 0.861, 0.6378], ["Ti", 0.2062, 0.8045, 0.9053], ["Ti", 0.4901, 0.3859, 0.9516], ["Ti", 0.7219, 0.9032, 0.6543], ["O", 0.9406, 0.9557, 0.3584], ["O", 0.3904, 0.4222, 0.2477], ["O", 0.7698, 0.0309, 0.757], ["O", 0.9593, 0.2676, 0.7316], ["O", 0.7508, 0.2952, 0.1185], ["O", 0.6077, 0.7685, 0.8565], ["O", 0.3174, 0.2174, 0.3556], ["O", 0.6719, 0.6351, 0.5684], ["O", 0.4623, 0.5872, 0.4415], ["O", 0.1745, 0.2571, 0.0674], ["Sc", 0.4378, 0.9605, 0.5544], ["Sc", 0.4635, 0.2635, 0.2433], ["Sc", 0.8479, 0.6179, 0.5706], ["Ti", 0.1722, 0.1043, 0.9991], ["O", 0.3324, 0.4118, 0.9307], ["O", 0.1586, 0.9203, 0.5982], ["O", 0.5393, 0.5334, 0.994], ["O", 0.503, 0.2927, 0.0716], ["O", 0.7562, 0.0869, 0.3745], ["O", 0.9722, 0.2084, 0.4879], ["Sc", 0.3912, 0.1686, 0.8123], ["Sc", 0.1337, 0.9054, 0.4161], ["O", 0.0857, 0.8205, 0.2708], ["O", 0.9841, 0.5897, 0.9556], ["Sc", 0.9038, 0.4332, 0.8424], ["Ti", 0.2329, 0.7559, 0.2086], ["Ti", 0.9906, 0.6999, 0.3419], ["Ti", 0.0468, 0.33, 0.1557], ["O", 0.9515, 0.2024, 0.174], ["O", 0.537, 0.074, 0.833], ["O", 0.953, 0.5525, 0.4304], ["O", 0.7824, 0.2897, 0.8795]]}, "run_times": ["r²SCAN and HSE06 on the channel's crystal in our DFT code (8 atoms): 52 s on 16 vCPUs (AMD EPYC).", "melt, quench and vibrations of the glass with PET-MAD, 6 runs (112 atoms): 1,436 to 2,249 s each on 4 vCPUs (AMD EPYC, Intel Xeon).", "r²SCAN relaxation of the glass in our DFT code, 6 runs (112 atoms): 162 to 376 s each on 16 vCPUs (AMD EPYC, Intel Xeon).", "levels of the glass in our DFT code, once with HSE06 and twice with dielectric-dependent PBE0, 6 runs (112 atoms): 349 to 673 s each on 16 vCPUs (AMD EPYC, Intel Xeon).", "melt and quench of the insulator on the channel with PET-MAD, 10 runs (254 atoms): 807 to 1,622 s each on 16 vCPUs (AMD EPYC, Intel Xeon).", "r²SCAN relaxation of the stack in our DFT code, 10 runs (254 atoms): 302 to 685 s each on 16 vCPUs (AMD EPYC, Intel Xeon)."]}